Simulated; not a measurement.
{"material": "amorphous SiO₂/largely crystalline HfO₂ with an oxide layer of 75% P and 25% Zr", "family": "dipole layers between amorphous silica and largely crystalline hafnia", "design": {"dopant": "Zr", "codopant": "P", "share": 75}, "added_cations_1e14_per_cm2": {"P": 5.44, "Zr": 1.81}, "method": "Learned potentials made this structure. NEP89 quenched the two films, and PET-MAD relaxed them, and then, with every mass set to 25 u, melted the middle of the stack at 5000 K, held it at 3200 K for 4.5 ps, cooled it to 1400 K in 9 ps and then to 100 K, and relaxed it. r²SCAN at 500 eV (PAW, Γ point, dipole correction) then relaxed it for up to 12 steps, towards 0.12 eV/Å. Atoms tagged 0 stayed where the potentials put them, and those tagged 2 moved as one body. The undoped stacks' and crystalline oxides' values were calculated beforehand in the DFT code, with the same PAW files. A threshold shift is the vacuum step of a blank, which is the same stack with a layer of HfO₂, less this stack's. In trials with P alone, no chain of bonds joined the silica to the hafnia in 3 of 16 cells. The shift of such a cell is that of two separate faces with the oxide between them, and not of a bonded gate stack.", "check_against_measurements": "This method missed its check: for six elements, differences between mean shifts were 0.32 V off, where 0.25 was allowed and predicting no change gives 0.44. That supports a large change's direction, and not its size. The other quantities are unchecked. No measured shift was compared for P. No measured shift was compared for Zr.", "limits": "There is no silicon channel, gate metal or fixed charge, and the layer was put at the interface by hand. The potentials have no explicit long-range electrostatics. PET-MAD's energies favour large dipoles more than r²SCAN's do, so it probably exaggerates differences between layers. The slab's free faces can set its gap. The melt's height is fixed by an assumed volume for each oxide, which the added thickness mostly repeats.", "note": "This is one small glass. Its step scatters from glass to glass by 0.6 to 1.2 V, depending on the layer, so only the mean of many is a prediction. A state's shares are as the DFT code divides it among the atoms, and another division would give other shares.", "zero_of_the_shifts": "The blank only adds HfO₂ to HfO₂, which should shift nothing, yet its vacuum step lies 0.26 ± 0.05 V from that of the stack with no layer, for an unknown cause. So the zero of these shifts is unsure by about that much, and those from the blank were mostly more negative than the measured ones.", "threshold_shift_of_all_cells_V": {"mean": -0.471, "standard_error": 0.108, "cells": 128, "mean_from_the_stack_with_no_layer": -0.206}, "r2SCAN": {"vacuum_step_hafnia_less_silica_eV": 0.176, "slab_gap_eV": 3.838, "highest_filled_state_shares": {"O": 0.96, "Si": 0.0, "Hf": 0.04, "P": 0.0, "Zr": 0.0}, "lowest_empty_state_shares": {"O": 0.41, "Si": 0.0, "Hf": 0.57, "P": 0.01, "Zr": 0.01}, "threshold_shift_V": -1.278, "largest_force_left_eV_per_angstrom": 0.066, "dopants": {"P": {"effective_coordination_number": 3.93, "oxygen_bond_angstrom": 1.532, "share_of_its_oxygens_on_Si": 0.26, "share_of_its_oxygens_on_Hf": 0.48}, "Zr": {"effective_coordination_number": 6.21, "oxygen_bond_angstrom": 2.131, "share_of_its_oxygens_on_Si": 0.17, "share_of_its_oxygens_on_Hf": 0.42}}, "Si_O_Si_bridges": 44, "oxygens_on_one_Si": 8, "O_O_bonds": 0}, "structure_from_the_learned_potentials": {"cell_angstrom": [10.5, 10.5, 30.0], "elements": "O Si O Si O O Si Si O Si O Si O O O O Si O O O O Si Si O O O Si O O O O O Si O O O O Si O O O O Si O O Si Si Si O O O Si O O Si O O O O O O Si Si O O O O O Si Si Si Si O O O O O Hf O Hf O Hf O O O O Hf O O O Hf O O O Hf Hf O O O O O Hf O O O Hf O O O O O Hf Hf Hf Hf Hf Hf O O Hf O O O O Hf Hf O Hf O O Hf O Hf O O O O Hf Hf Hf O O O O O O O O O P O O P O O O P P O P Zr O O Zr P O O O O O O", "tags": "110001111000001110101000011001101010100010010100000011001001111111111100121211121111221212211211111221221222122112122122212212122222111122121211111111111111111111111111111", "positions_angstrom": [[3.462, 2.213, 12.071], [7.494, 3.635, 10.823], [5.775, 4.204, 5.57], [0.482, 7.724, 6.213], [7.397, 4.171, 7.58], [2.885, 3.707, 9.985], [6.462, 9.834, 11.67], [3.654, 0.629, 11.999], [6.759, 3.574, 12.27], [7.151, 4.893, 6.133], [1.87, 5.605, 8.449], [2.647, 4.184, 8.459], [4.549, 8.046, 6.471], [10.038, 4.964, 7.445], [6.914, 2.622, 9.682], [7.446, 5.097, 10.139], [6.54, 6.374, 9.752], [0.224, 9.252, 5.669], [7.627, 7.585, 9.663], [6.677, 8.81, 7.584], [5.208, 0.317, 11.868], [1.114, 0.074, 6.122], [10.056, 5.0, 5.814], [2.691, 8.866, 8.374], [0.391, 0.531, 7.49], [0.953, 6.696, 12.506], [2.25, 5.929, 13.143], [0.072, 7.45, 7.789], [1.223, 1.496, 5.34], [10.491, 6.142, 10.061], [0.987, 2.564, 11.283], [8.544, 4.627, 5.309], [2.67, 9.146, 9.985], [0.797, 4.043, 5.333], [2.328, 4.422, 12.595], [3.434, 2.932, 5.625], [6.756, 9.914, 10.059], [5.918, 7.465, 7.102], [4.088, 4.281, 7.724], [10.306, 6.548, 5.331], [3.665, 6.722, 12.867], [8.363, 1.619, 7.675], [0.286, 5.98, 8.469], [9.017, 3.211, 11.14], [2.669, 10.062, 6.175], [6.701, 4.126, 13.788], [9.507, 0.617, 8.297], [7.537, 9.067, 8.93], [5.611, 6.534, 8.395], [2.092, 7.518, 6.161], [8.942, 9.605, 8.402], [4.738, 3.371, 6.527], [7.797, 0.069, 12.251], [9.835, 1.082, 9.838], [7.131, 2.637, 8.065], [1.788, 3.089, 7.587], [6.144, 5.608, 13.853], [5.706, 2.26, 7.298], [6.842, 6.506, 6.165], [3.66, 3.821, 15.917], [2.78, 0.115, 10.699], [10.022, 1.956, 11.183], [4.005, 6.945, 11.278], [5.401, 6.28, 10.914], [2.638, 6.315, 10.649], [3.98, 8.451, 10.688], [6.3, 8.472, 12.511], [1.266, 8.496, 10.519], [2.409, 3.263, 11.461], [1.131, 6.931, 10.912], [1.808, 2.898, 5.949], [3.081, 8.616, 6.809], [2.367, 2.54, 20.404], [2.016, 9.025, 24.687], [6.865, 0.244, 18.531], [5.516, 9.022, 24.683], [6.624, 8.188, 19.764], [1.525, 8.878, 19.8], [4.477, 5.956, 18.949], [3.767, 2.625, 24.249], [7.955, 6.906, 15.166], [4.03, 5.654, 17.1], [7.809, 2.778, 19.767], [4.97, 2.558, 20.141], [3.769, 4.095, 22.858], [7.268, 4.093, 22.867], [3.812, 4.204, 20.161], [2.025, 6.582, 24.631], [1.858, 1.555, 17.182], [0.266, 4.098, 22.87], [7.265, 2.62, 24.253], [0.089, 3.468, 18.88], [5.462, 6.904, 16.374], [9.015, 6.581, 24.638], [5.062, 7.213, 20.434], [3.717, 1.006, 20.481], [7.028, 9.204, 15.46], [9.468, 4.744, 20.932], [1.98, 4.932, 21.015], [2.019, 3.773, 24.679], [7.27, 1.368, 22.667], [8.983, 8.569, 15.792], [3.774, 6.623, 22.673], [0.258, 1.372, 22.672], [2.02, 5.937, 14.743], [5.519, 5.212, 23.155], [0.264, 9.343, 22.873], [7.269, 6.621, 22.676], [3.252, 7.972, 20.082], [3.764, 9.343, 22.866], [9.014, 3.772, 24.687], [8.601, 4.372, 19.216], [0.651, 3.491, 20.876], [3.767, 7.874, 24.26], [1.279, 3.474, 17.31], [0.266, 7.876, 24.266], [9.016, 5.213, 23.163], [5.382, 0.029, 21.042], [5.517, 1.329, 24.619], [7.266, 7.873, 24.263], [3.765, 1.368, 22.667], [10.144, 8.433, 19.68], [7.268, 9.34, 22.868], [5.517, 6.579, 24.632], [8.311, 9.111, 19.087], [0.264, 2.625, 24.257], [5.276, 5.296, 21.095], [5.517, 10.457, 23.15], [0.268, 6.624, 22.681], [9.014, 9.024, 24.691], [2.014, 10.46, 23.156], [5.513, 3.771, 24.68], [7.246, 6.177, 17.026], [8.812, 10.073, 17.125], [2.584, 7.076, 16.828], [8.535, 10.456, 20.694], [2.014, 1.333, 24.624], [9.014, 10.46, 23.156], [6.986, 1.14, 20.366], [2.019, 5.214, 23.157], [0.794, 5.396, 16.767], [9.012, 1.33, 24.63], [3.656, 0.351, 18.475], [2.868, 4.229, 18.287], [9.434, 9.532, 13.936], [7.196, 5.637, 18.922], [5.274, 1.974, 16.831], [3.175, 0.021, 13.489], [10.258, 3.088, 15.839], [1.374, 6.589, 16.025], [1.576, 9.676, 17.923], [9.881, 1.136, 12.618], [8.799, 0.312, 13.413], [8.478, 7.616, 17.594], [5.237, 0.425, 14.926], [5.815, 4.418, 16.782], [8.788, 3.443, 15.96], [4.029, 10.084, 14.747], [8.692, 4.653, 16.958], [5.094, 3.239, 16.056], [6.133, 7.602, 14.368], [4.28, 8.605, 14.658], [8.169, 3.936, 14.604], [6.996, 0.544, 16.448], [2.562, 0.23, 17.425], [5.701, 3.11, 14.62], [8.141, 1.084, 14.52], [2.001, 10.393, 20.956], [3.034, 10.256, 16.0], [0.395, 7.671, 15.692], [7.96, 2.383, 16.651]]}, "structure_after_r2SCAN": {"cell_angstrom": [10.5, 10.5, 30.0], "elements": "O Si O Si O O Si Si O Si O Si O O O O Si O O O O Si Si O O O Si O O O O O Si O O O O Si O O O O Si O O Si Si Si O O O Si O O Si O O O O O O Si Si O O O O O Si Si Si Si O O O O O Hf O Hf O Hf O O O O Hf O O O Hf O O O Hf Hf O O O O O Hf O O O Hf O O O O O Hf Hf Hf Hf Hf Hf O O Hf O O O O Hf Hf O Hf O O Hf O Hf O O O O Hf Hf Hf O O O O O O O O O P O O P O O O P P O P Zr O O Zr P O O O O O O", "tags": "110001111000001110101000011001101010100010010100000011001001111111111100121211121111221212211211111221221222122112122122212212122222111122121211111111111111111111111111111", "positions_angstrom": [[3.437, 2.298, 12.048], [7.492, 3.683, 10.754], [5.775, 4.204, 5.57], [0.482, 7.724, 6.213], [7.397, 4.171, 7.58], [2.944, 3.784, 9.986], [6.456, 9.982, 11.561], [3.633, 0.722, 11.894], [6.736, 3.62, 12.164], [7.151, 4.893, 6.133], [1.87, 5.605, 8.449], [2.647, 4.184, 8.459], [4.549, 8.046, 6.471], [10.038, 4.964, 7.445], [6.898, 2.634, 9.664], [7.42, 5.142, 10.086], [6.508, 6.417, 9.766], [0.224, 9.252, 5.669], [7.602, 7.621, 9.696], [6.677, 8.81, 7.584], [5.196, 0.453, 11.761], [1.114, 0.074, 6.122], [10.056, 5.0, 5.814], [2.691, 8.866, 8.374], [0.391, 0.531, 7.49], [0.916, 6.78, 12.487], [2.197, 6.002, 13.137], [0.072, 7.45, 7.789], [1.223, 1.496, 5.34], [10.474, 6.184, 10.049], [0.995, 2.673, 11.15], [8.544, 4.627, 5.309], [2.643, 9.21, 9.967], [0.797, 4.043, 5.333], [2.259, 4.496, 12.58], [3.434, 2.932, 5.625], [6.715, 9.995, 9.948], [5.918, 7.465, 7.102], [4.088, 4.281, 7.724], [10.306, 6.548, 5.331], [3.62, 6.762, 12.837], [8.363, 1.619, 7.675], [0.286, 5.98, 8.469], [9.036, 3.315, 11.002], [2.669, 10.062, 6.175], [6.673, 4.25, 13.648], [9.507, 0.617, 8.297], [7.537, 9.067, 8.93], [5.611, 6.534, 8.395], [2.092, 7.518, 6.161], [8.942, 9.605, 8.402], [4.738, 3.371, 6.527], [7.814, 0.237, 12.06], [9.849, 1.109, 9.812], [7.131, 2.637, 8.065], [1.788, 3.089, 7.587], [6.121, 5.731, 13.68], [5.706, 2.26, 7.298], [6.842, 6.506, 6.165], [3.624, 3.975, 15.678], [2.775, 0.215, 10.578], [10.034, 2.061, 11.1], [3.958, 7.007, 11.26], [5.352, 6.337, 10.9], [2.593, 6.405, 10.611], [3.936, 8.527, 10.708], [6.316, 8.608, 12.365], [1.227, 8.58, 10.496], [2.401, 3.355, 11.443], [1.091, 7.014, 10.896], [1.808, 2.898, 5.949], [3.081, 8.616, 6.809], [2.317, 2.711, 20.092], [1.964, 9.244, 24.388], [6.774, 0.421, 18.299], [5.464, 9.242, 24.384], [6.511, 8.368, 19.508], [1.383, 9.05, 19.597], [4.419, 6.168, 18.668], [3.715, 2.845, 23.95], [7.911, 7.074, 14.988], [3.948, 5.859, 16.846], [7.744, 2.963, 19.482], [4.917, 2.739, 19.877], [3.717, 4.314, 22.56], [7.216, 4.313, 22.569], [3.753, 4.389, 19.895], [1.973, 6.801, 24.333], [1.813, 1.722, 16.874], [0.214, 4.317, 22.572], [7.214, 2.84, 23.955], [0.045, 3.573, 18.639], [5.41, 7.091, 16.173], [8.964, 6.8, 24.34], [4.929, 7.422, 20.187], [3.658, 1.183, 20.185], [6.973, 9.38, 15.262], [9.434, 4.9, 20.667], [1.919, 5.085, 20.73], [1.968, 3.993, 24.38], [7.218, 1.588, 22.369], [8.921, 8.748, 15.632], [3.723, 6.843, 22.374], [0.207, 1.591, 22.374], [1.995, 6.039, 14.738], [5.467, 5.432, 22.857], [0.212, 9.563, 22.575], [7.217, 6.841, 22.378], [3.099, 8.133, 19.826], [3.713, 9.562, 22.568], [8.962, 3.992, 24.388], [8.588, 4.532, 18.962], [0.603, 3.615, 20.639], [3.716, 8.094, 23.961], [1.235, 3.635, 17.098], [0.214, 8.096, 23.968], [8.964, 5.433, 22.864], [5.315, 0.214, 20.756], [5.466, 1.549, 24.32], [7.215, 8.093, 23.964], [3.713, 1.588, 22.369], [10.015, 8.566, 19.501], [7.217, 9.56, 22.57], [5.466, 6.798, 24.334], [8.212, 9.287, 18.886], [0.213, 2.845, 23.958], [5.198, 5.504, 20.805], [5.465, 10.676, 22.851], [0.216, 6.843, 22.383], [8.962, 9.244, 24.392], [1.963, 10.68, 22.857], [5.462, 3.991, 24.381], [7.183, 6.351, 16.863], [8.75, 10.267, 16.928], [2.471, 7.298, 16.752], [8.472, 10.672, 20.44], [1.963, 1.553, 24.325], [8.963, 10.68, 22.858], [6.912, 1.357, 20.119], [1.968, 5.433, 22.858], [0.666, 5.608, 16.713], [8.961, 1.55, 24.331], [3.558, 0.472, 18.194], [2.826, 4.414, 18.017], [9.399, 9.676, 13.766], [7.179, 5.803, 18.726], [5.234, 2.171, 16.696], [3.092, 0.067, 13.318], [10.24, 3.297, 15.602], [1.274, 6.773, 15.962], [1.38, 9.901, 17.736], [9.888, 1.296, 12.543], [8.772, 0.46, 13.267], [8.41, 7.804, 17.396], [5.079, 0.563, 14.832], [5.755, 4.614, 16.574], [8.766, 3.619, 15.753], [3.922, 10.165, 14.604], [8.638, 4.841, 16.723], [5.048, 3.409, 15.886], [6.11, 7.737, 14.221], [4.233, 8.705, 14.477], [8.163, 4.085, 14.386], [6.927, 0.726, 16.27], [2.427, 0.368, 17.189], [5.694, 3.224, 14.472], [8.07, 1.228, 14.34], [1.936, 10.596, 20.678], [2.856, 10.273, 15.79], [0.323, 7.83, 15.508], [7.954, 2.554, 16.448]]}, "run_times": ["melt and quench of 2 cells with the learned potential PET-MAD, 64 runs (171 atoms): 2,041 to 5,690 s each on 4 vCPUs (AMD EPYC, Intel Xeon).", "r²SCAN relaxation, 128 runs (171 atoms): 149 to 889 s each on 16 vCPUs (AMD EPYC, Intel Xeon).", "HSE06 single point, 4 runs (171 atoms): 454 to 640 s each on 16 vCPUs (AMD EPYC, Intel Xeon)."]}